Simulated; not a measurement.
{"series": "Core levels of the products of the adsorption of thiophene on the close-packed faces of bare metals", "what_changes": "the metal", "about": "These values are gathered from the members' own records, and the series may have further members that aren't given here. A pair of members is compared in the methods that have both. The methods disagree on it if two put it in opposite orders, each by more than any stated margin, and it's otherwise too close to tell if one is within that margin. Signs are counted likewise. A percentage is null where the mean size is within the margin. Agreement between methods doesn't show that they're right.", "quantities": [{"quantity": "S 2p3/2 binding energy from the Fermi level, in eV", "methods_and_checks": ["Plane-wave PAW DFT in VASP 6.6.1, as the difference of total energies with and without a core hole, corrected on a surface for the hole's periodic images. Each functional takes the same structure, which r²SCAN+rVV10 in our DFT code relaxed, mostly from a learned potential's proposal. Each element's binding energies are tied to one measured line, so the functionals' agreement on their size shows little, and it's their changes between members that test them. The runs have a frozen core, and on our test molecules r²SCAN's 2p shifts of Al, Si, P and S were on average 6 to 7% larger than all-electron PySCF's, by up to 0.6 eV, and some metals' were off by as large a share or more. A small shift whose initial- and final-state parts nearly cancel can be off by a larger one. A member with unlike atoms of an element gives the sort that its note names. Unless the quantity names an element, that atom can be of another element from one member to the next, as the one that binds comes first. Outside metals each face has its own zero, its vacuum level, so a change of binding energy between faces includes that of their potentials, and spectra wouldn't show it as it stands. Members can differ in their site and coverage, and their own records have the known errors."], "members": [{"member": "bare Co(0001)", "note": "2p3/2 of S in C4H4S, bonded to C, and to 2 Co of the surface; its sort is unchecked against measurements", "r²SCAN": 162.21, "RPBE": 162.3, "PBEsol": 162.38}, {"member": "bare Mo(110)", "note": "2p3/2 of S in C4H4S, bonded to C, and to 2 Mo of the surface; its sort is unchecked against measurements", "r²SCAN": 162.34, "RPBE": 162.41, "PBEsol": 162.47}, {"member": "bare Ru(0001)", "note": "2p3/2 of S in C4H4S, bonded to C, and to 2 Ru of the surface; its sort is unchecked against measurements", "r²SCAN": 162.35, "RPBE": 162.43, "PBEsol": 162.49}, {"member": "bare Rh(111)", "note": "2p3/2 of S in C4H4S, bonded to C, and to 2 Rh of the surface; its sort is unchecked against measurements", "r²SCAN": 162.36, "RPBE": 162.44, "PBEsol": 162.51}, {"member": "bare W(110)", "note": "2p3/2 of S, bonded to 3 W of the surface; its sort is unchecked against measurements", "r²SCAN": 161.62, "RPBE": 161.71, "PBEsol": 161.79}], "agreement": {"margin": 0.1, "all methods": {"on_each_member's_sign": {"agree": 5, "disagree": 0}, "on_each_pair's_order": {"agree": 6, "disagree": 0, "too_close_to_tell": 4}}, "RPBE against r²SCAN": {"on_each_member's_sign": {"agree": 5, "disagree": 0}, "on_each_pair's_order": {"agree": 7, "disagree": 0, "too_close_to_tell": 3}, "mean_difference": 0.082, "mean_absolute_difference_as_percent_of_the_mean_size": 0.1, "mean_absolute_difference_in_changes_between_members_as_percent_of_their_mean_size": 3.1}, "PBEsol against r²SCAN": {"on_each_member's_sign": {"agree": 5, "disagree": 0}, "on_each_pair's_order": {"agree": 6, "disagree": 0, "too_close_to_tell": 4}, "mean_difference": 0.152, "mean_absolute_difference_as_percent_of_the_mean_size": 0.1, "mean_absolute_difference_in_changes_between_members_as_percent_of_their_mean_size": 6.8}}}, {"quantity": "shift from free thiophene's S bonded to 2 C, in eV", "methods_and_checks": ["Plane-wave PAW DFT in VASP 6.6.1, as the difference of total energies with and without a core hole, corrected on a surface for the hole's periodic images. Each functional takes the same structure, which r²SCAN+rVV10 in our DFT code relaxed, mostly from a learned potential's proposal. Each element's binding energies are tied to one measured line, so the functionals' agreement on their size shows little, and it's their changes between members that test them. The runs have a frozen core, and on our test molecules r²SCAN's 2p shifts of Al, Si, P and S were on average 6 to 7% larger than all-electron PySCF's, by up to 0.6 eV, and some metals' were off by as large a share or more. A small shift whose initial- and final-state parts nearly cancel can be off by a larger one. A member with unlike atoms of an element gives the sort that its note names. Unless the quantity names an element, that atom can be of another element from one member to the next, as the one that binds comes first. Outside metals each face has its own zero, its vacuum level, so a change of binding energy between faces includes that of their potentials, and spectra wouldn't show it as it stands. Members can differ in their site and coverage, and their own records have the known errors."], "members": [{"member": "bare Co(0001)", "note": "2p3/2 of S in C4H4S, bonded to C, and to 2 Co of the surface; counted from free thiophene's S bonded to 2 C; its sort is unchecked against measurements", "r²SCAN": -2.62, "RPBE": -2.7, "PBEsol": -2.42}, {"member": "bare Mo(110)", "note": "2p3/2 of S in C4H4S, bonded to C, and to 2 Mo of the surface; counted from free thiophene's S bonded to 2 C; its sort is unchecked against measurements", "r²SCAN": -2.87, "RPBE": -2.93, "PBEsol": -2.68}, {"member": "bare Ru(0001)", "note": "2p3/2 of S in C4H4S, bonded to C, and to 2 Ru of the surface; counted from free thiophene's S bonded to 2 C; its sort is unchecked against measurements", "r²SCAN": -2.44, "RPBE": -2.49, "PBEsol": -2.23}, {"member": "bare Rh(111)", "note": "2p3/2 of S in C4H4S, bonded to C, and to 2 Rh of the surface; counted from free thiophene's S bonded to 2 C; its sort is unchecked against measurements", "r²SCAN": -2.35, "RPBE": -2.38, "PBEsol": -2.1}, {"member": "bare W(110)", "note": "2p3/2 of S, bonded to 3 W of the surface; counted from free thiophene's S bonded to 2 C; its sort is unchecked against measurements", "r²SCAN": -3.3, "RPBE": -3.39, "PBEsol": -3.18}], "agreement": {"margin": 0.1, "all methods": {"on_each_member's_sign": {"agree": 5, "disagree": 0}, "on_each_pair's_order": {"agree": 9, "disagree": 0, "too_close_to_tell": 1}}, "RPBE against r²SCAN": {"on_each_member's_sign": {"agree": 5, "disagree": 0}, "on_each_pair's_order": {"agree": 9, "disagree": 0, "too_close_to_tell": 1}, "mean_difference": -0.062, "mean_absolute_difference_as_percent_of_the_mean_size": 2.3, "mean_absolute_difference_in_changes_between_members_as_percent_of_their_mean_size": 6.4}, "PBEsol against r²SCAN": {"on_each_member's_sign": {"agree": 5, "disagree": 0}, "on_each_pair's_order": {"agree": 9, "disagree": 0, "too_close_to_tell": 1}, "mean_difference": 0.194, "mean_absolute_difference_as_percent_of_the_mean_size": 7.1, "mean_absolute_difference_in_changes_between_members_as_percent_of_their_mean_size": 12.0}}}, {"quantity": "C 1s binding energy from the Fermi level, in eV", "methods_and_checks": ["Plane-wave PAW DFT in VASP 6.6.1, as the difference of total energies with and without a core hole, corrected on a surface for the hole's periodic images. Each functional takes the same structure, which r²SCAN+rVV10 in our DFT code relaxed, mostly from a learned potential's proposal. Each element's binding energies are tied to one measured line, so the functionals' agreement on their size shows little, and it's their changes between members that test them. The runs have a frozen core, and on our test molecules r²SCAN's 2p shifts of Al, Si, P and S were on average 6 to 7% larger than all-electron PySCF's, by up to 0.6 eV, and some metals' were off by as large a share or more. A small shift whose initial- and final-state parts nearly cancel can be off by a larger one. A member with unlike atoms of an element gives the sort that its note names. Unless the quantity names an element, that atom can be of another element from one member to the next, as the one that binds comes first. Outside metals each face has its own zero, its vacuum level, so a change of binding energy between faces includes that of their potentials, and spectra wouldn't show it as it stands. Members can differ in their site and coverage, and their own records have the known errors."], "members": [{"member": "bare Co(0001)", "note": "1s of C in C4H4S, bonded to H and C, and to 3 Co of the surface; its sort is unchecked against measurements", "r²SCAN": 283.58, "RPBE": 283.77, "PBEsol": 283.95}, {"member": "bare Mo(110)", "note": "1s of C in C4H4S, bonded to H and C, and to 3 Mo of the surface; its sort is unchecked against measurements", "r²SCAN": 283.8, "RPBE": 283.87, "PBEsol": 284.02}, {"member": "bare Ru(0001)", "note": "1s of C in C4H4S, bonded to H and C, and to 3 Ru of the surface; its sort is unchecked against measurements", "r²SCAN": 284.12, "RPBE": 284.19, "PBEsol": 284.33}, {"member": "bare Rh(111)", "note": "1s of C in C4H4S, bonded to H and C, and to 2 Rh of the surface; its sort is unchecked against measurements", "r²SCAN": 283.49, "RPBE": 283.58, "PBEsol": 283.71}, {"member": "bare W(110)", "note": "1s of C in C4H4, bonded to H and C, and to 3 W of the surface; its sort is unchecked against measurements", "r²SCAN": 283.73, "RPBE": 283.79, "PBEsol": 283.93}], "agreement": {"margin": 0.1, "all methods": {"on_each_member's_sign": {"agree": 5, "disagree": 0}, "on_each_pair's_order": {"agree": 6, "disagree": 0, "too_close_to_tell": 4}}, "RPBE against r²SCAN": {"on_each_member's_sign": {"agree": 5, "disagree": 0}, "on_each_pair's_order": {"agree": 6, "disagree": 0, "too_close_to_tell": 4}, "mean_difference": 0.096, "mean_absolute_difference_as_percent_of_the_mean_size": 0.0, "mean_absolute_difference_in_changes_between_members_as_percent_of_their_mean_size": 18.9}, "PBEsol against r²SCAN": {"on_each_member's_sign": {"agree": 5, "disagree": 0}, "on_each_pair's_order": {"agree": 6, "disagree": 0, "too_close_to_tell": 4}, "mean_difference": 0.244, "mean_absolute_difference_as_percent_of_the_mean_size": 0.1, "mean_absolute_difference_in_changes_between_members_as_percent_of_their_mean_size": 23.6}}}, {"quantity": "shift from free thiophene's C bonded to H, C and S, in eV", "methods_and_checks": ["Plane-wave PAW DFT in VASP 6.6.1, as the difference of total energies with and without a core hole, corrected on a surface for the hole's periodic images. Each functional takes the same structure, which r²SCAN+rVV10 in our DFT code relaxed, mostly from a learned potential's proposal. Each element's binding energies are tied to one measured line, so the functionals' agreement on their size shows little, and it's their changes between members that test them. The runs have a frozen core, and on our test molecules r²SCAN's 2p shifts of Al, Si, P and S were on average 6 to 7% larger than all-electron PySCF's, by up to 0.6 eV, and some metals' were off by as large a share or more. A small shift whose initial- and final-state parts nearly cancel can be off by a larger one. A member with unlike atoms of an element gives the sort that its note names. Unless the quantity names an element, that atom can be of another element from one member to the next, as the one that binds comes first. Outside metals each face has its own zero, its vacuum level, so a change of binding energy between faces includes that of their potentials, and spectra wouldn't show it as it stands. Members can differ in their site and coverage, and their own records have the known errors."], "members": [{"member": "bare Co(0001)", "note": "1s of C in C4H4S, bonded to H and C, and to 3 Co of the surface; counted from free thiophene's C bonded to H, C and S; its sort is unchecked against measurements", "r²SCAN": -2.12, "RPBE": -2.08, "PBEsol": -1.77}, {"member": "bare Mo(110)", "note": "1s of C in C4H4S, bonded to H and C, and to 3 Mo of the surface; counted from free thiophene's C bonded to H, C and S; its sort is unchecked against measurements", "r²SCAN": -2.29, "RPBE": -2.32, "PBEsol": -2.06}, {"member": "bare Ru(0001)", "note": "1s of C in C4H4S, bonded to H and C, and to 3 Ru of the surface; counted from free thiophene's C bonded to H, C and S; its sort is unchecked against measurements", "r²SCAN": -1.55, "RPBE": -1.58, "PBEsol": -1.31}, {"member": "bare Rh(111)", "note": "1s of C in C4H4S, bonded to H and C, and to 2 Rh of the surface; counted from free thiophene's C bonded to H, C and S; its sort is unchecked against measurements", "r²SCAN": -2.09, "RPBE": -2.08, "PBEsol": -1.82}, {"member": "bare W(110)", "note": "1s of C in C4H4, bonded to H and C, and to 3 W of the surface; counted from free thiophene's C bonded to H, C and S; its sort is unchecked against measurements", "r²SCAN": -2.08, "RPBE": -2.16, "PBEsol": -1.97}], "agreement": {"margin": 0.1, "all methods": {"on_each_member's_sign": {"agree": 5, "disagree": 0}, "on_each_pair's_order": {"agree": 6, "disagree": 0, "too_close_to_tell": 4}}, "RPBE against r²SCAN": {"on_each_member's_sign": {"agree": 5, "disagree": 0}, "on_each_pair's_order": {"agree": 7, "disagree": 0, "too_close_to_tell": 3}, "mean_difference": -0.018, "mean_absolute_difference_as_percent_of_the_mean_size": 1.9, "mean_absolute_difference_in_changes_between_members_as_percent_of_their_mean_size": 18.4}, "PBEsol against r²SCAN": {"on_each_member's_sign": {"agree": 5, "disagree": 0}, "on_each_pair's_order": {"agree": 6, "disagree": 0, "too_close_to_tell": 4}, "mean_difference": 0.24, "mean_absolute_difference_as_percent_of_the_mean_size": 11.8, "mean_absolute_difference_in_changes_between_members_as_percent_of_their_mean_size": 34.2}}}, {"quantity": "shift from free thiophene's C bonded to H and 2 C, in eV", "methods_and_checks": ["Plane-wave PAW DFT in VASP 6.6.1, as the difference of total energies with and without a core hole, corrected on a surface for the hole's periodic images. Each functional takes the same structure, which r²SCAN+rVV10 in our DFT code relaxed, mostly from a learned potential's proposal. Each element's binding energies are tied to one measured line, so the functionals' agreement on their size shows little, and it's their changes between members that test them. The runs have a frozen core, and on our test molecules r²SCAN's 2p shifts of Al, Si, P and S were on average 6 to 7% larger than all-electron PySCF's, by up to 0.6 eV, and some metals' were off by as large a share or more. A small shift whose initial- and final-state parts nearly cancel can be off by a larger one. A member with unlike atoms of an element gives the sort that its note names. Unless the quantity names an element, that atom can be of another element from one member to the next, as the one that binds comes first. Outside metals each face has its own zero, its vacuum level, so a change of binding energy between faces includes that of their potentials, and spectra wouldn't show it as it stands. Members can differ in their site and coverage, and their own records have the known errors."], "members": [{"member": "bare Co(0001)", "note": "1s of C in C4H4S, bonded to H and 2 C, and to Co of the surface; the mean of 1 at -1.33 and 1 at -0.91 in r²SCAN; counted from free thiophene's C bonded to H and 2 C; its sort is unchecked against measurements", "r²SCAN": -1.12, "RPBE": -1.24, "PBEsol": -0.98}, {"member": "bare Mo(110)", "note": "1s of C in C4H4S, bonded to H and 2 C, and to Mo of the surface; the mean of 1 at -1.54 and 1 at -1.26 in r²SCAN; counted from free thiophene's C bonded to H and 2 C; its sort is unchecked against measurements", "r²SCAN": -1.4, "RPBE": -1.5, "PBEsol": -1.27}, {"member": "bare Ru(0001)", "note": "1s of C in C4H4S, bonded to H and 2 C, and to Ru of the surface; counted from free thiophene's C bonded to H and 2 C; its sort is unchecked against measurements", "r²SCAN": -1.28, "RPBE": -1.35, "PBEsol": -1.11}, {"member": "bare Rh(111)", "note": "1s of C in C4H4S, bonded to H and 2 C, and to Rh of the surface; counted from free thiophene's C bonded to H and 2 C; its sort is unchecked against measurements", "r²SCAN": -1.2, "RPBE": -1.25, "PBEsol": -1.01}, {"member": "bare W(110)", "note": "1s of C in C4H4, bonded to H and 2 C, and to W of the surface; counted from free thiophene's C bonded to H and 2 C; its sort is unchecked against measurements", "r²SCAN": -1.47, "RPBE": -1.61, "PBEsol": -1.44}], "agreement": {"margin": 0.1, "all methods": {"on_each_member's_sign": {"agree": 5, "disagree": 0}, "on_each_pair's_order": {"agree": 7, "disagree": 0, "too_close_to_tell": 3}}, "RPBE against r²SCAN": {"on_each_member's_sign": {"agree": 5, "disagree": 0}, "on_each_pair's_order": {"agree": 7, "disagree": 0, "too_close_to_tell": 3}, "mean_difference": -0.096, "mean_absolute_difference_as_percent_of_the_mean_size": 7.4, "mean_absolute_difference_in_changes_between_members_as_percent_of_their_mean_size": 25.6}, "PBEsol against r²SCAN": {"on_each_member's_sign": {"agree": 5, "disagree": 0}, "on_each_pair's_order": {"agree": 7, "disagree": 0, "too_close_to_tell": 3}, "mean_difference": 0.132, "mean_absolute_difference_as_percent_of_the_mean_size": 10.2, "mean_absolute_difference_in_changes_between_members_as_percent_of_their_mean_size": 40.0}}}, {"quantity": "shift from the substrate's own line, of a surface atom that the species has changed, in eV", "methods_and_checks": ["Plane-wave PAW DFT in VASP 6.6.1, as the difference of total energies with and without a core hole, corrected on a surface for the hole's periodic images. Each functional takes the same structure, which r²SCAN+rVV10 in our DFT code relaxed, mostly from a learned potential's proposal. Each element's binding energies are tied to one measured line, so the functionals' agreement on their size shows little, and it's their changes between members that test them. The runs have a frozen core, and on our test molecules r²SCAN's 2p shifts of Al, Si, P and S were on average 6 to 7% larger than all-electron PySCF's, by up to 0.6 eV, and some metals' were off by as large a share or more. A small shift whose initial- and final-state parts nearly cancel can be off by a larger one. A member with unlike atoms of an element gives the sort that its note names. Unless the quantity names an element, that atom can be of another element from one member to the next, as the one that binds comes first. Outside metals each face has its own zero, its vacuum level, so a change of binding energy between faces includes that of their potentials, and spectra wouldn't show it as it stands. Members can differ in their site and coverage, and their own records have the known errors."], "members": [{"member": "bare Co(0001)", "note": "2p3/2 of surface Co bonded to 9 Co, and to C and S of the species; its own record has a doubt; its sort is unchecked against measurements", "r²SCAN": -0.04, "RPBE": 0.04, "PBEsol": 0.03}, {"member": "bare Mo(110)", "note": "3d5/2 of surface Mo bonded to 10 Mo, and to C and S of the species; its sort is unchecked against measurements", "r²SCAN": -0.11, "RPBE": -0.12, "PBEsol": -0.13}, {"member": "bare Ru(0001)", "note": "3d5/2 of surface Ru bonded to 9 Ru, and to C and S of the species; its sort is unchecked against measurements", "r²SCAN": -0.07, "RPBE": -0.06, "PBEsol": -0.06}, {"member": "bare Rh(111)", "note": "3d5/2 of surface Rh bonded to 9 Rh, and to C of the species; its sort is unchecked against measurements", "r²SCAN": -0.18, "RPBE": -0.18, "PBEsol": -0.19}, {"member": "bare W(110)", "note": "4f7/2 of surface W bonded to 10 W, and to C and S of the species; its sort is unchecked against measurements", "r²SCAN": -0.06, "RPBE": -0.08, "PBEsol": -0.08}], "agreement": {"margin": 0.1, "all methods": {"on_each_member's_sign": {"agree": 2, "disagree": 0, "too_close_to_tell": 3}, "on_each_pair's_order": {"agree": 2, "disagree": 0, "too_close_to_tell": 8}}, "RPBE against r²SCAN": {"on_each_member's_sign": {"agree": 2, "disagree": 0, "too_close_to_tell": 3}, "on_each_pair's_order": {"agree": 2, "disagree": 0, "too_close_to_tell": 8}, "mean_difference": 0.012, "mean_absolute_difference_as_percent_of_the_mean_size": null, "mean_absolute_difference_in_changes_between_members_as_percent_of_their_mean_size": null}, "PBEsol against r²SCAN": {"on_each_member's_sign": {"agree": 2, "disagree": 0, "too_close_to_tell": 3}, "on_each_pair's_order": {"agree": 3, "disagree": 0, "too_close_to_tell": 7}, "mean_difference": 0.006, "mean_absolute_difference_as_percent_of_the_mean_size": null, "mean_absolute_difference_in_changes_between_members_as_percent_of_their_mean_size": null}}}]}